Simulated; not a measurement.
{"formula": "K3LiPb3O8", "space_group": "R-3m", "property": "Bader charges", "method": {"name": "r²SCAN, with Bader's analysis of the density", "program": "our DFT code", "known_error": "In our tests on over 100 crystals, our DFT code's and VASP's mean charges of an element differed by 0.01 e in the median, and by about 0.3 e at most, in perchlorates, where our DFT code's match a calculation with all the electrons."}, "notes": ["A Bader charge is not an oxidation state: in a salt it's usually smaller, and in an alloy it also counts how the atoms share the space.", "Our own script averages the atoms' charges, and gives any maximum of the density on a bond between two like atoms of a non-metal or metalloid to those atoms.", "The values leave out spin–orbit coupling.", "The remaining notes are on the crystal's structure and ground state.", "The gap in r²SCAN is typically 20 to 30% too narrow, by our tests."], "structure": {"cell": {"a": 6.62, "c": 18.562}, "sites": [["K", "9d", 0.5, 0, 0.5], ["Li", "3a", 0, 0, 0], ["Pb", "9e", 0.5, 0, 0], ["O", "6c", 0, 0, 0.266], ["O", "18h", 0.1617, 0.8383, 0.6076]], "relaxed_in": "r²SCAN", "starting_structure": "a calculated one from the Alexandria database"}, "values": {"mean_charges_e": {"K": 0.85, "Li": 0.91, "Pb": 2.03, "O": -1.19}, "mean_basin_volumes_Å3": {"K": 18.8, "Li": 3.4, "Pb": 14.4, "O": 16.1}}, "ground_state": {"method": "r²SCAN", "program": "our DFT code", "energy_above_hull_meV_per_atom": 27, "magnetic_order": "none"}, "run_times": {"this_property": ["Our DFT code, r²SCAN single point with Bader charges (15 atoms, 196 k-points): 35 s on 4 vCPUs (Intel Xeon)."]}}